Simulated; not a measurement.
{"formula": "PtAu5", "space_group": "Cmmm", "property": "plasma frequency and Fermi velocity", "method": {"name": "r²SCAN", "program": "The DFT code and BoltzTraP2 26.3.1", "known_error": "In our tests on 28 metals, its plasma frequencies missed the measured ones by 13% in the median and were mostly too high, most of all in the magnets Fe and FeSn, at 1.7 and 2.6 times the measured."}, "notes": ["BoltzTraP2 interpolated the bands from 2240 irreducible k-points. The sums over the Fermi surface are at 300 K, without spin–orbit coupling. The plasma frequency is Drude's, unscreened. All electrons are taken to have one mean free path λ, which isn't calculated. Correlations that make electrons heavier are left out."], "caution": "The crystal's structure or ground state is in some doubt; see the notes after the results.", "structure": {"cell": {"a": 4.894, "b": 14.701, "c": 2.881}, "sites": [["Pt", "2a", 0, 0, 0], ["Au", "2c", 0.5, 0, 0.5], ["Au", "4i", 0, 0.3303, 0], ["Au", "4j", 0, 0.1622, 0.5]], "relaxed_in": "r²SCAN", "starting_structure": "a calculated one from the Alexandria database"}, "values": {"plasma_frequency_eV": 7.43, "rms_fermi_velocity_1e5_m_per_s": 10.3, "resistivity_times_mean_free_path_1e-16_ohm_m2": 9.81, "lowest_plasma_frequency_eV": 7.28, "highest_plasma_frequency_eV": 7.71, "resistivity_times_mean_free_path_along_best_axis_1e-16_ohm_m2": 8.23, "resistivity_times_mean_free_path_along_worst_axis_1e-16_ohm_m2": 11.2}, "ground_state": {"method": "r²SCAN", "program": "dft", "energy_above_hull_meV_per_atom": 25, "magnetic_order": "none"}, "notes_on_the_results": {"notes": ["The plasma frequency is 7.71 eV along c, 7.29 along a and 7.28 along b, with a root mean square of 7.43. On their own k-mesh, these sums have 0.35 states per eV and atom at the Fermi level.", "The resistivity times λ is 8.23 × 10⁻¹⁶ Ω m² along c, 10.5 along a and 11.2 along b, with a harmonic mean of 9.81.", "The remaining notes are on the crystal's structure and ground state.", "Another structure of this formula, one from Alexandria in space group Cmmm too but with its atoms arranged differently, lies 11 meV per atom below the crystal."]}, "run_times": {"this_property": ["r²SCAN single point with band energies (6 atoms, 440 k-points, bands at 140 k-points): 24 s on 4 vCPUs (Intel Xeon).", "r²SCAN single point with band energies, 7 runs (6 atoms, 440 k-points): from 8 s (bands at 336 k-points) to 27 s (bands at 1,120 k-points) on 16 vCPUs (Intel Xeon), summing to 1.7 min.", "BoltzTraP2, band interpolation and Boltzmann transport, 4 runs (6 atoms, 6 bands): from 11 s (140 irreducible k-points) to 52 s (2,240 irreducible k-points) on 4 vCPUs (AMD EPYC), summing to 96 s.", "Together these used 35 vCPU-minutes."]}}